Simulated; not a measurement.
{"formula": "Tl3BSe2S", "space_group": "P2_1/m", "property": "Bader charges", "method": {"name": "r²SCAN+rVV10, with Bader's analysis of the density", "program": "our DFT code", "known_error": "In our tests on over 100 crystals, our DFT code's and VASP's mean charges of an element differed by 0.01 e in the median, and by about 0.3 e at most, in perchlorates, where our DFT code's match a calculation with all the electrons."}, "notes": ["A Bader charge is not an oxidation state: in a salt it's usually smaller, and in an alloy it also counts how the atoms share the space.", "Our own script averages the atoms' charges, and gives any maximum of the density on a bond between two like atoms of a non-metal or metalloid to those atoms.", "The values leave out spin–orbit coupling.", "The remaining notes are on the crystal's structure and ground state.", "Without spin–orbit coupling, a narrow gap in r²SCAN+rVV10 of a compound of Sb, Te, Hg or Tl can be too wide as well as too narrow.", "With spin–orbit coupling a gap in r²SCAN+rVV10 is usually too narrow, so it needn't be nearer the real one than the gap without."], "caution": "The crystal's structure or ground state is in some doubt; see the notes after the results.", "values": {"mean_charges_e": {"Tl": 0.55, "B": 1.22, "Se": -0.85, "S": -1.19}, "mean_basin_volumes_Å3": {"Tl": 29.9, "B": 6.2, "Se": 30.0, "S": 29.3}}, "structure": {"cell": {"a": 5.501, "b": 9.989, "c": 6.789, "beta": 97.19}, "sites": [["Tl", "2e", 0.1947, 0.25, 0.0266], ["Tl", "4f", 0.2657, 0.5548, 0.6668], ["B", "2e", 0.598, 0.25, 0.7334], ["Se", "4f", 0.2446, 0.5814, 0.1695], ["S", "2e", 0.3187, 0.25, 0.5657]], "relaxed_in": "r²SCAN+rVV10", "starting_structure": "a calculated one, made by putting other elements into a structure from the Materials Project or the Crystallography Open Database and relaxing it with the learned potential PET-OMat"}, "ground_state": {"method": "r²SCAN+rVV10", "program": "our DFT code", "energy_above_hull_meV_per_atom": 20, "magnetic_order": "none"}, "notes_on_the_results": {"notes": ["The remaining notes are on the crystal's structure and ground state.", "The crystal's relaxation moved far from the starting structure."]}, "run_times": {"this_property": ["Our DFT code, r²SCAN+rVV10 single point with Bader charges (14 atoms, 108 k-points): 21 s on 16 vCPUs (Intel Xeon)."]}}